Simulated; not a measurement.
{"material": "amorphous SiO₂/largely crystalline HfO₂ with an oxide layer of 75% Nb and 25% Te", "family": "dipole layers between amorphous silica and largely crystalline hafnia", "design": {"dopant": "Te", "codopant": "Nb", "share": 75}, "added_cations_1e14_per_cm2": {"Nb": 5.44, "Te": 1.81}, "method": "Learned potentials made this structure. NEP89 quenched the two films, and PET-MAD relaxed them, and then, with every mass set to 25 u, melted the middle of the stack at 5000 K, held it at 3200 K for 4.5 ps, cooled it to 1400 K in 9 ps and then to 100 K, and relaxed it. r²SCAN at 500 eV (PAW, Γ point, dipole correction) then relaxed it for up to 12 steps, towards 0.12 eV/Å. Atoms tagged 0 stayed where the potentials put them, and those tagged 2 moved as one body. The undoped stacks' and crystalline oxides' values were calculated beforehand in the DFT code, with the same PAW files. A threshold shift is the vacuum step of a blank, which is the same stack with a layer of HfO₂, less this stack's.", "check_against_measurements": "This method missed its check: for six elements, differences between mean shifts were 0.32 V off, where 0.25 was allowed and predicting no change gives 0.44. That supports a large change's direction, and not its size. The other quantities are unchecked. No measured shift was compared for Nb. No measured shift was compared for Te.", "limits": "There is no silicon channel, gate metal or fixed charge, and the layer was put at the interface by hand. The potentials have no explicit long-range electrostatics. PET-MAD's energies favour large dipoles more than r²SCAN's do, so it probably exaggerates differences between layers. The slab's free faces can set its gap. The melt's height is fixed by an assumed volume for each oxide, which the added thickness mostly repeats.", "note": "This is one small glass. Its step scatters from glass to glass by 0.6 to 1.2 V, depending on the layer, so only the mean of many is a prediction. A state's shares are as the DFT code divides it among the atoms, and another division would give other shares.", "zero_of_the_shifts": "The blank only adds HfO₂ to HfO₂, which should shift nothing, yet its vacuum step lies 0.26 ± 0.05 V from that of the stack with no layer, for an unknown cause. So the zero of these shifts is unsure by about that much, and those from the blank were mostly more negative than the measured ones.", "threshold_shift_of_all_cells_V": {"mean": -0.487, "standard_error": 0.064, "cells": 126, "mean_from_the_stack_with_no_layer": -0.21}, "r2SCAN": {"vacuum_step_hafnia_less_silica_eV": -1.209, "slab_gap_eV": 3.045, "highest_filled_state_shares": {"O": 0.95, "Si": 0.0, "Hf": 0.05, "Nb": 0.0, "Te": 0.0}, "lowest_empty_state_shares": {"O": 0.33, "Si": 0.01, "Hf": 0.01, "Nb": 0.58, "Te": 0.07}, "threshold_shift_V": -0.383, "largest_force_left_eV_per_angstrom": 0.155, "dopants": {"Nb": {"effective_coordination_number": 4.47, "oxygen_bond_angstrom": 1.91, "share_of_its_oxygens_on_Si": 0.17, "share_of_its_oxygens_on_Hf": 0.43}, "Te": {"effective_coordination_number": 3.32, "oxygen_bond_angstrom": 1.906, "share_of_its_oxygens_on_Si": 0.29, "share_of_its_oxygens_on_Hf": 0.14}}, "Si_O_Si_bridges": 45, "oxygens_on_one_Si": 6, "O_O_bonds": 0}, "structure_from_the_learned_potentials": {"cell_angstrom": [10.5, 10.5, 30.0], "elements": "O O O Si O Si O Si O O O Si Si O Si O Si O O Si O O O Si Si O O O Si Si O Si O Si O Si O Si O Si O O Si O Si O O O O Si O O O O O O O O O O Si O Si O Si O O O O O Si O O O O O Hf O Hf Hf Hf Hf O O O O Hf O O Hf O O Hf O O Hf O O Hf O O O Hf O O O O Hf O Hf Hf O O O Hf O Hf O Hf O Hf O O Hf O O O O O O O O O O Hf Hf O Hf O Hf O O Hf O Nb O O O O O O O O O O Nb O O O O O Nb Te Nb Te O Nb O O O Nb", "tags": "000101100101110000010110110111000110101010011011010010101100001101010001111121112211212122222212221121112121221222111212111222212112112122122112111111111111111111111111111", "positions_angstrom": [[5.747, 2.725, 7.758], [1.735, 3.892, 5.789], [0.318, 4.396, 7.936], [6.361, 2.963, 9.252], [6.294, 5.914, 7.618], [4.767, 3.91, 11.707], [1.512, 3.506, 10.188], [0.259, 4.372, 6.308], [9.318, 0.576, 5.528], [1.876, 9.553, 16.552], [5.131, 6.697, 5.522], [9.801, 8.811, 11.447], [0.789, 4.82, 9.442], [0.88, 2.122, 12.328], [8.843, 1.992, 6.188], [10.344, 5.91, 5.905], [7.461, 5.685, 8.72], [9.013, 8.357, 6.168], [1.593, 8.544, 7.892], [6.568, 9.158, 11.325], [6.5, 4.325, 5.567], [5.663, 9.038, 9.962], [9.715, 1.07, 10.103], [5.953, 2.95, 6.169], [1.58, 7.862, 9.378], [6.379, 7.778, 12.176], [3.918, 0.04, 8.754], [10.02, 5.317, 10.351], [9.277, 4.795, 11.697], [4.253, 8.96, 9.133], [9.634, 3.344, 5.698], [9.035, 6.769, 6.37], [1.346, 0.962, 8.56], [2.186, 2.691, 11.503], [3.986, 9.929, 14.232], [6.416, 5.857, 5.989], [0.247, 8.36, 10.196], [2.049, 9.017, 6.409], [7.144, 1.764, 10.091], [10.226, 0.905, 8.591], [6.99, 6.486, 10.025], [4.352, 7.884, 7.861], [3.193, 3.701, 6.517], [1.645, 6.223, 9.321], [6.638, 6.291, 11.598], [0.735, 9.336, 5.552], [2.993, 8.395, 10.03], [5.326, 5.408, 11.914], [9.304, 1.963, 7.757], [8.54, 1.81, 10.958], [8.743, 6.346, 7.942], [9.842, 10.011, 7.864], [10.274, 4.931, 12.977], [4.4, 3.028, 5.604], [8.229, 9.238, 11.076], [3.531, 5.275, 6.998], [5.119, 3.484, 10.165], [3.15, 3.939, 12.03], [7.236, 1.981, 5.853], [2.794, 10.474, 6.517], [9.833, 9.723, 6.264], [7.792, 6.409, 5.414], [10.374, 0.934, 12.856], [6.386, 0.774, 18.023], [3.943, 6.858, 6.625], [8.854, 3.328, 11.281], [7.516, 4.09, 9.037], [9.695, 7.514, 12.456], [2.828, 7.73, 5.811], [3.059, 2.506, 7.64], [2.815, 0.906, 7.869], [8.801, 1.188, 12.457], [3.798, 0.07, 19.004], [5.71, 5.524, 20.616], [3.981, 2.9, 19.081], [9.281, 8.018, 20.83], [0.474, 5.63, 24.155], [0.47, 2.741, 18.902], [9.338, 4.052, 19.153], [0.43, 1.374, 20.431], [2.225, 8.294, 23.051], [7.472, 5.631, 24.155], [7.407, 8.52, 19.098], [3.876, 4.899, 14.803], [7.474, 6.883, 22.572], [9.02, 4.479, 17.127], [9.223, 8.294, 23.054], [5.704, 2.817, 20.924], [7.471, 4.159, 22.768], [5.72, 3.043, 23.058], [0.472, 9.409, 22.768], [9.221, 4.483, 24.583], [7.474, 0.378, 24.161], [7.471, 1.632, 22.58], [0.607, 10.467, 18.966], [0.473, 0.377, 24.162], [5.727, 9.731, 24.583], [2.223, 4.481, 24.585], [2.168, 3.976, 19.088], [2.146, 2.773, 20.848], [7.476, 9.412, 22.764], [5.682, 8.057, 20.885], [7.444, 6.853, 20.39], [10.222, 8.566, 14.847], [5.718, 1.675, 24.534], [0.649, 7.986, 18.989], [2.221, 6.923, 24.523], [0.5, 6.591, 20.424], [5.723, 6.926, 24.525], [3.972, 5.63, 24.154], [5.744, 4.056, 19.191], [3.969, 4.157, 22.765], [9.221, 9.729, 24.586], [9.224, 1.673, 24.534], [2.224, 9.343, 19.454], [2.385, 5.464, 20.495], [5.568, 9.411, 19.038], [2.22, 1.671, 24.536], [9.421, 9.126, 18.941], [5.72, 4.485, 24.58], [3.941, 1.436, 20.492], [7.249, 5.635, 18.658], [5.799, 0.292, 20.558], [2.221, 3.04, 23.06], [0.472, 6.882, 22.57], [3.973, 6.883, 22.57], [2.225, 9.728, 24.581], [5.352, 9.163, 16.892], [9.225, 6.924, 24.527], [8.968, 0.272, 20.159], [2.245, 7.977, 20.978], [0.472, 1.63, 22.578], [9.039, 7.383, 17.525], [3.921, 8.095, 18.984], [9.221, 3.042, 23.059], [4.028, 6.692, 20.433], [3.97, 1.632, 22.578], [5.726, 8.294, 23.051], [2.186, 0.256, 20.911], [3.975, 0.378, 24.161], [3.977, 9.41, 22.767], [9.28, 2.742, 20.922], [7.432, 1.522, 20.467], [0.473, 4.157, 22.768], [5.505, 1.656, 16.642], [3.855, 0.836, 16.591], [6.127, 6.162, 16.277], [7.514, 3.012, 19.082], [7.92, 5.527, 12.181], [9.137, 5.53, 20.531], [0.153, 9.958, 12.23], [5.457, 2.783, 12.654], [3.293, 1.454, 11.754], [5.542, 3.5, 17.028], [4.174, 5.46, 18.459], [4.74, 1.081, 13.184], [0.084, 0.872, 14.481], [3.553, 7.333, 16.132], [9.356, 10.088, 17.054], [8.713, 6.276, 14.909], [5.88, 1.28, 14.803], [3.793, 9.406, 15.995], [2.413, 3.695, 14.975], [4.367, 5.722, 16.529], [10.327, 6.621, 14.031], [0.536, 5.237, 18.884], [0.168, 9.993, 15.826], [3.309, 2.171, 14.438], [5.914, 10.416, 12.181], [2.608, 4.045, 16.861], [8.099, 6.037, 16.832]]}, "structure_after_r2SCAN": {"cell_angstrom": [10.5, 10.5, 30.0], "elements": "O O O Si O Si O Si O O O Si Si O Si O Si O O Si O O O Si Si O O O Si Si O Si O Si O Si O Si O Si O O Si O Si O O O O Si O O O O O O O O O O Si O Si O Si O O O O O Si O O O O O Hf O Hf Hf Hf Hf O O O O Hf O O Hf O O Hf O O Hf O O Hf O O O Hf O O O O Hf O Hf Hf O O O Hf O Hf O Hf O Hf O O Hf O O O O O O O O O O Hf Hf O Hf O Hf O O Hf O Nb O O O O O O O O O O Nb O O O O O Nb Te Nb Te O Nb O O O Nb", "tags": "000101100101110000010110110111000110101010011011010010101100001101010001111121112211212122222212221121112121221222111212111222212112112122122112111111111111111111111111111", "positions_angstrom": [[5.747, 2.725, 7.758], [1.735, 3.892, 5.789], [0.318, 4.396, 7.936], [6.345, 2.991, 9.246], [6.294, 5.914, 7.618], [4.703, 3.974, 11.606], [1.409, 3.515, 10.097], [0.259, 4.372, 6.308], [9.318, 0.576, 5.528], [1.779, 9.512, 16.443], [5.131, 6.697, 5.522], [9.8, 8.884, 11.387], [0.734, 4.871, 9.425], [0.886, 2.132, 12.257], [8.843, 1.992, 6.188], [10.344, 5.91, 5.905], [7.461, 5.685, 8.72], [9.013, 8.357, 6.168], [1.593, 8.544, 7.892], [6.586, 9.164, 11.242], [6.5, 4.325, 5.567], [5.69, 9.008, 9.882], [9.693, 1.074, 10.091], [5.953, 2.95, 6.169], [1.588, 7.886, 9.381], [6.4, 7.812, 12.136], [3.918, 0.04, 8.754], [9.969, 5.384, 10.322], [9.262, 4.839, 11.685], [4.256, 8.96, 9.117], [9.634, 3.344, 5.698], [9.035, 6.769, 6.37], [1.346, 0.962, 8.56], [2.138, 2.693, 11.334], [3.724, 10.014, 13.835], [6.416, 5.857, 5.989], [0.262, 8.44, 10.153], [2.049, 9.017, 6.409], [7.122, 1.811, 10.106], [10.226, 0.905, 8.591], [6.988, 6.504, 10.006], [4.352, 7.884, 7.861], [3.193, 3.701, 6.517], [1.625, 6.249, 9.328], [6.607, 6.311, 11.571], [0.735, 9.336, 5.552], [3.005, 8.4, 10.029], [5.26, 5.468, 11.858], [9.304, 1.963, 7.757], [8.534, 1.848, 10.945], [8.743, 6.346, 7.942], [9.842, 10.011, 7.864], [10.258, 5.04, 12.952], [4.4, 3.028, 5.604], [8.233, 9.287, 10.999], [3.531, 5.275, 6.998], [5.082, 3.58, 10.066], [3.076, 3.961, 11.854], [7.236, 1.981, 5.853], [2.794, 10.474, 6.517], [9.833, 9.723, 6.264], [7.792, 6.409, 5.414], [10.356, 0.981, 12.834], [6.05, 0.937, 17.749], [3.943, 6.858, 6.625], [8.927, 3.349, 11.252], [7.516, 4.09, 9.037], [9.703, 7.58, 12.365], [2.828, 7.73, 5.811], [3.059, 2.506, 7.64], [2.815, 0.906, 7.869], [8.78, 1.227, 12.443], [3.435, 0.136, 18.492], [5.262, 5.583, 20.107], [3.572, 2.957, 18.492], [8.843, 8.062, 20.261], [0.034, 5.685, 23.546], [0.079, 2.809, 18.275], [8.962, 4.102, 18.572], [-0.019, 1.435, 19.783], [1.785, 8.349, 22.441], [7.033, 5.686, 23.546], [6.967, 8.6, 18.596], [3.462, 4.989, 14.293], [7.034, 6.938, 21.962], [8.532, 4.521, 16.585], [8.783, 8.349, 22.444], [5.279, 2.863, 20.318], [7.031, 4.214, 22.158], [5.28, 3.098, 22.448], [0.032, 9.464, 22.158], [8.782, 4.538, 23.973], [7.034, 0.433, 23.552], [7.031, 1.687, 21.97], [0.177, 10.596, 18.04], [0.033, 0.432, 23.552], [5.288, 9.786, 23.973], [1.783, 4.536, 23.976], [1.773, 4.058, 18.51], [1.718, 2.834, 20.247], [7.036, 9.467, 22.155], [5.227, 8.11, 20.3], [7.01, 6.886, 19.817], [10.302, 8.714, 14.77], [5.278, 1.73, 23.924], [0.179, 8.106, 18.422], [1.781, 6.978, 23.914], [0.076, 6.672, 19.827], [5.283, 6.981, 23.916], [3.532, 5.685, 23.544], [5.318, 4.158, 18.655], [3.53, 4.212, 22.156], [8.781, 9.784, 23.976], [8.784, 1.728, 23.924], [1.809, 9.399, 18.718], [1.955, 5.525, 19.92], [5.146, 9.477, 18.617], [1.78, 1.726, 23.927], [8.915, 9.17, 18.407], [5.28, 4.54, 23.97], [3.498, 1.511, 19.914], [6.684, 5.762, 18.081], [5.364, 0.34, 20.132], [1.781, 3.095, 22.451], [0.033, 6.937, 21.961], [3.533, 6.938, 21.961], [1.785, 9.783, 23.971], [5.12, 9.273, 16.45], [8.785, 6.979, 23.918], [8.61, 0.354, 19.584], [1.817, 8.05, 20.334], [0.033, 1.685, 21.969], [8.607, 7.356, 17.188], [3.512, 8.163, 18.379], [8.781, 3.097, 22.45], [3.577, 6.763, 19.845], [3.53, 1.686, 21.969], [5.286, 8.349, 22.442], [1.645, 0.307, 20.179], [3.535, 0.433, 23.551], [3.538, 9.465, 22.158], [8.873, 2.802, 20.3], [6.97, 1.578, 19.817], [0.033, 4.212, 22.159], [5.165, 1.737, 16.269], [3.568, 0.881, 16.175], [5.774, 6.212, 15.627], [7.1, 3.172, 18.531], [7.859, 5.492, 12.141], [8.7, 5.593, 19.91], [0.139, 10.014, 12.205], [5.388, 2.821, 12.507], [3.248, 1.475, 11.464], [5.14, 3.624, 16.49], [3.76, 5.549, 17.913], [4.646, 1.081, 12.925], [0.063, 0.99, 14.462], [3.276, 7.393, 15.581], [8.764, 10.052, 16.511], [8.519, 6.543, 14.577], [5.751, 1.24, 14.55], [3.542, 9.399, 15.592], [2.136, 3.649, 14.506], [4.034, 5.75, 15.981], [10.255, 6.786, 13.99], [0.136, 5.317, 18.289], [-0.043, 10.16, 15.862], [3.292, 2.265, 14.169], [5.896, 10.437, 12.023], [2.257, 4.136, 16.354], [7.662, 6.108, 16.33]]}, "run_times": ["melt and quench of 2 cells with the learned potential PET-MAD, 64 runs (171 atoms): 3,088 to 7,959 s each on 4 vCPUs (AMD EPYC, Intel Xeon).", "r²SCAN relaxation, 128 runs (171 atoms): 127 to 1,144 s each on 16 vCPUs (AMD EPYC, Intel Xeon).", "HSE06 single point, 4 runs (171 atoms): 452 to 833 s each on 16 vCPUs (AMD EPYC, Intel Xeon)."]}